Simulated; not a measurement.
{"formula": "Y2Fe17", "space_group": "R-3m", "property": "relaxed structure and formation energy", "method": {"name": "r²SCAN", "program": "dft", "known_error": "On magnetic metals in our tests, it missed measured formation enthalpies by 0.08 eV per atom and volumes by 2% on average. Its competing phases and elements may have used one too. Put on one zero, their energies agreed within 0.13 meV per atom in nine of ten, but about one magnetic run in fifty ended in another state."}, "notes": ["A learned potential took the relaxation's first steps, and DFT finished it. No distortion of lower symmetry was looked for, except any that an order of spins or orbitals brings, so the crystal may be unstable against one.", "The hull is built from a list of measured and predicted phases of these elements, in the same method. Most of those were relaxed by a learned potential and then loosely by DFT, which in a few left the potential's cell as it was.", "In our tests the cohesive energies of 22 transition metals missed by 0.4 eV per atom on average, and a compound carries its elements' errors in proportion.", "The states at the Fermi level are averaged over about 0.1 eV.", "A label such as Fe1 counts that element's sites, in the structure's order.", "r²SCAN puts the magnetic metals Cr, Fe and Co too low in energy beside many of their compounds, so one that has been made can seem unstable, most of all where that element is among its competing phases. In our tests, the formation energies of CoSb, Co₂P, Zr₂Co, HfCo₂, FeGe, FeSi and Cr₃Si lay about 0.1 to 0.2 eV per atom above measured ones, but those of Pt's alloys with Cr or Fe (CrPt₃, FePt, FePt₃ and Fe₃Pt) lay about as far below.", "r²SCAN can give a metal moments that are too large, or that the real one lacks, and can choose the wrong order."], "values": {"formation_energy_eV_per_atom": 0.003, "energy_above_hull_meV_per_atom": 12, "cohesive_energy_eV_per_atom": 4.61, "band_gap_eV": 0.0, "states_at_fermi_level_per_eV_per_atom": 0.49, "unenhanced_sommerfeld_coefficient_mJ_per_K2_per_mol_of_atoms": 1.15, "density_g_per_cm3": 7.16, "volume_Å3_per_atom": 13.75, "magnetic_order": "ferromagnetic", "kind_of_order_is_decided_in_this_method": true, "net_moment_μB_per_formula_unit": 42.98, "dimensions_of_bonding": 3, "is_polar": false, "nearest_neighbours_Å": {"Fe–Fe": 2.39, "Y–Fe": 3.0}, "neighbours": {"Y": "19 Fe at 3.00 to 3.27 Å", "Fe1": "13 Fe at 2.39 to 2.77 Å and 1 Y at 3.00 Å", "Fe2": "10 Fe (4 at 2.43, 4 at 2.47 and 2 at 2.62 Å) and 2 Y at 3.27 Å [icosahedron]", "Fe3": "10 Fe at 2.43 to 2.77 Å and 2 Y at 3.04 Å [distorted icosahedron]", "Fe4": "9 Fe at 2.47 to 2.66 Å and 3 Y (1 at 3.08, 1 at 3.17 and 1 at 3.26 Å) [distorted icosahedron]"}, "shortest_distances_of_other_pairs_Å": {"Y–Y": 3.96}, "lowest_mixture_of_other_formulas": [{"formula": "Y6Fe23", "space_group": "Fm-3m", "share_of_atoms": 0.509, "formation_energy_eV_per_atom": -0.017, "structure_is_from": "the Materials Project"}, {"formula": "Fe", "share_of_atoms": 0.491}], "energy_above_that_mixture_meV_per_atom": 12}, "measured": ["Measured on Y2Fe17 (Th2Ni17 type, P63/mmc): density 7.267 g/cm³ (X-ray density).", "Measured on Y2Fe17 (Th2Ni17 type, P63/mmc): density 7.266 g/cm³ (X-ray density).", "Measured: saturation moment per atom 1.737 μB (10 K, neutron powder diffraction).", "Measured: saturation moment per atom 1.79 μB (Th2Zn17 type)."], "structure": {"cell": {"a": 8.559, "c": 12.355}, "sites": [["Y", "6c", 0, 0, 0.3397], ["Fe", "6c", 0, 0, 0.0966], ["Fe", "9d", 0.5, 0, 0.5], ["Fe", "18f", 0.2925, 0, 0], ["Fe", "18h", 0.1663, 0.8337, 0.1784]], "relaxed_in": "r²SCAN", "before_relaxation": {"source": "a calculated one from the Materials Project", "space_group": "R-3m", "cell": {"a": 8.549, "c": 12.328}, "sites": [["Y", "6c", 0, 0, 0.3396], ["Fe", "6c", 0, 0, 0.0965], ["Fe", "9d", 0.5, 0, 0.5], ["Fe", "18f", 0.2933, 0, 0], ["Fe", "18h", 0.1662, 0.8338, 0.1783]]}}, "notes_on_the_results": {"notes": ["The formation energy is relative to hcp Y (ferromagnetic in r²SCAN, unlike the real metal; the moments lower it by about 40 meV per atom) and ferromagnetic bcc Fe.", "Another structure of this formula, one from the Materials Project in space group P6_3/mmc, is level with the crystal, and has nearly the same volume.", "The relaxed crystal is itself among the listed phases, one from the Materials Project, and the Materials Project or the COD lists a sample in its space group."]}, "run_times": {"relaxation_and_ground_state": ["r²SCAN single point (19 atoms, 50 k-points, spin-polarised): 42 s on 4 vCPUs (AMD EPYC).", "r²SCAN single point, 3 runs (19 atoms, 196 k-points, spin-polarised, light settings): 24 s to 4.7 min each on 16 vCPUs (AMD EPYC), summing to 9.3 min.", "r²SCAN relaxation, 3 runs (19 atoms, 175 k-points, spin-polarised): from 20 s (6 steps) to 38 s (7 steps) on 16 vCPUs (AMD EPYC), summing to 79 s.", "r²SCAN single point (19 atoms, 196 k-points, light settings): 10 s on 4 vCPUs (AMD EPYC).", "r²SCAN single point, 12 runs (spin-polarised): from 11 s to 45 s (both of those: 19 atoms, 196 k-points, light settings) on 16 vCPUs (AMD EPYC), summing to 4.3 min.", "r²SCAN single point with band energies (19 atoms, 400 k-points, bands at 98 k-points, spin-polarised): 46 s on 16 vCPUs (AMD EPYC).", "Together these used 4.2 vCPU-hours."]}}